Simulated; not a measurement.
{"formula": "Na2Co(PO4)F", "space_group": "P6_3/m", "property": "a calculation that gave no result", "of": {"calculation": "magnetocrystalline anisotropy", "settings": {"functional": "r2SCAN", "self-consistent": false}}, "method": {"name": "magnetocrystalline anisotropy, for the crystal as relaxed in r²SCAN+U (U = 2.3 eV on Co)", "program": "dft"}, "notes": ["The remaining notes are on the crystal's structure and ground state.", "The measured crystal that matches it was made under high pressure, and may be only metastable at normal pressure.", "In our tests on oxides, the gap in r²SCAN with a U missed measured ones by 0.5 eV on average, and was about as often too wide as too narrow.", "r²SCAN+U can choose the wrong magnetic order, or give one to a crystal that really has none."], "structure": {"cell": {"a": 10.488, "c": 6.55}, "sites": [["Na", "2b", 0, 0, 0], ["Na", "4f", "1/3", "2/3", 0.0359], ["Na", "6h", 0.1419, 0.3157, 0.25], ["Co", "6g", 0.5, 0, 0], ["P", "6h", 0.37, 0.1908, 0.25], ["O", "6h", 0.2014, 0.1042, 0.25], ["O", "6h", 0.4344, 0.0853, 0.25], ["O", "12i", 0.142, 0.4283, 0.556], ["F", "6h", 0.1385, 0.6226, 0.25]], "relaxed_in": "r²SCAN+U (U = 2.3 eV on Co)", "starting_structure": "a measured one from the Crystallography Open Database"}, "ground_state": {"method": "r²SCAN+U", "program": "dft", "energy_above_hull_meV_per_atom": 0, "magnetic_order": "antiferromagnetic"}, "notes_on_the_results": {"notes": ["The anisotropy is not settled, since the spins' response to spin–orbit coupling comes out unstable. An unstable response may be the method's fault, or the calculated collinear order may be no minimum."]}, "run_times": {"this_calculation": ["r²SCAN single point with force-theorem magnetic anisotropy, stopped by an error, 3 runs (54 atoms, 36 k-points, spin-polarised): 2.1 to 3.4 min each on 16 vCPUs (AMD EPYC), summing to 7.7 min."]}}